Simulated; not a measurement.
{"formula": "In4VCl6", "space_group": "P4/mnc", "property": "a calculation that gave no result", "of": {"calculation": "magnetocrystalline anisotropy", "settings": {"functional": "r2SCAN", "self-consistent": false}}, "method": {"name": "magnetocrystalline anisotropy, for the crystal as relaxed in r²SCAN+U+rVV10 (U = 1 eV on V)", "program": "dft"}, "notes": ["The remaining notes are on the crystal's structure and ground state.", "In our tests on five chlorides and bromides, the gap in r²SCAN with a U was up to 1.5 eV too narrow.", "r²SCAN+U+rVV10 can choose the wrong magnetic order, or give one to a crystal that really has none."], "structure": {"cell": {"a": 8.114, "c": 8.979}, "sites": [["In", "8g", 0.146, 0.646, 0.25], ["V", "2a", 0, 0, 0], ["Cl", "4e", 0, 0, 0.2775], ["Cl", "8h", 0.1453, 0.2747, 0]], "relaxed_in": "r²SCAN+U+rVV10 (U = 1 eV on V)", "starting_structure": "a calculated one from the Alexandria database"}, "ground_state": {"method": "r²SCAN+U+rVV10", "program": "dft", "energy_above_hull_meV_per_atom": 13, "magnetic_order": "antiferromagnetic"}, "notes_on_the_results": {"notes": ["The anisotropy is not settled, since the spins' response to spin–orbit coupling comes out unstable in second variation. Self-consistent runs, which don't need that response, weren't made. An unstable response may be the method's fault, or the calculated collinear order may be no minimum.", "The remaining notes are on the crystal's structure and ground state.", "The spins lie 7.3 Å or more apart and hardly couple, so they would be paramagnetic at all but the lowest temperatures."]}, "run_times": {"this_calculation": ["r²SCAN single point with force-theorem magnetic anisotropy, stopped by an error, 3 runs (22 atoms, 3×3×3 k-mesh, spin-polarised): 37 to 93 s each on 16 vCPUs, summing to 3.5 min.", "r²SCAN single point (22 atoms, 3×3×3 k-mesh, spin-polarised): 66 s on 4 vCPUs (Intel Xeon).", "pymatgen, Ewald sums of magnetic dipoles: 1 s on 4 vCPUs (Intel Xeon).", "Together these used 61 vCPU-minutes."]}}